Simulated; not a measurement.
{"formula": "CsHgTaCl6", "space_group": "P312", "property": "orbital make-up of the electronic states", "method": {"name": "r²SCAN+rVV10, with Löwdin's projections of the states", "program": "our DFT code", "known_error": "In our tests on 61 crystals, our DFT code and VASP agreed within 0.05 eV on a centre and 1 point on a share nine times in ten, but another choice of orbitals often changes a share by 10 to 60% of itself, and typically moves a centre by 0.1 eV, or by 0.3 for an early metal's d and 0.7 for a metal's p."}, "notes": ["Our DFT code projects the states on free atoms' orbitals, made orthogonal by Löwdin's method, and our own script averages over energy, so counts and shares are approximate.", "A shell's centre is the mean energy of the middle 80% of its filled states, over all its element's atoms, and its marks are the means around their 10% and 90% points. Its count includes its share of the bonds, so a formally empty shell has one too.", "Energies are from the valence-band top, and states are counted down to −17 eV. A shell may have gaps between its marks, so its centre is a mean and needn't be a level. Weight in a distant band can pull a mark far out, and the centre too.", "The shares of the highest filled and the lowest empty state are means over any states that are degenerate with them. Those within 0.3 eV can differ, since a flatter band nearby can outweigh that state.", "The empty d shell of Cs isn't projected on, so the other atoms' shares take in part of that weight.", "These states are calculated without spin–orbit coupling, which would split Cs 5p, Hg 5d and Ta 5d.", "The remaining notes are on the crystal's structure and ground state.", "The gap of a halide in r²SCAN+rVV10 is typically 25 to 35% too narrow, by our tests.", "With spin–orbit coupling a gap in r²SCAN+rVV10 is usually too narrow, so it needn't be nearer the real one than the gap without."], "caution": "Some of these results are doubtful; see the notes after them.", "values": {"filled_shells": {"Cs 5p": {"electrons_per_atom": 6.0, "centre_eV": -7.76, "lower_mark_eV": -7.8, "upper_mark_eV": -7.6}, "Hg 5d": {"electrons_per_atom": 10.0, "centre_eV": -4.04, "lower_mark_eV": -4.3, "upper_mark_eV": -3.7}, "Ta 5d": {"electrons_per_atom": 3.3, "centre_eV": null, "lower_mark_eV": null, "upper_mark_eV": -3.0}, "Cl 3p": {"electrons_per_atom": 5.4, "centre_eV": -3.01, "lower_mark_eV": -4.7, "upper_mark_eV": -1.7}}, "shares_within_0.3_eV_of_the_valence_band_top_percent": {"Cl 3p": 15, "Ta 5d": 8, "the rest": 77}, "shares_within_0.3_eV_of_the_conduction_band_bottom_percent": {"Ta 5d": 68, "Cl 3p": 25, "the rest": 7}, "shares_of_the_highest_filled_state_percent": {"Cl 3p": 16, "Ta 5d": 8, "the rest": 76}, "shares_of_the_lowest_empty_state_percent": {"Ta 5d": 68, "Cl 3p": 24, "the rest": 8}}, "structure": {"cell": {"a": 7.971, "c": 5.911}, "sites": [["Cs", "1a", 0, 0, 0], ["Hg", "1d", "1/3", "2/3", 0.5], ["Ta", "1f", "2/3", "1/3", 0.5], ["Cl", "6l", 0.4236, 0.0919, 0.7293]], "relaxed_in": "r²SCAN+rVV10", "starting_structure": "a calculated one from the Alexandria database"}, "ground_state": {"method": "r²SCAN+rVV10", "program": "our DFT code", "energy_above_hull_meV_per_atom": 135, "magnetic_order": "none"}, "notes_on_the_results": {"notes": ["Part of Ta 5d lies far down, among the s bands, which pull its lower mark down to −13.2 eV, and can pull its centre too, which comes out at −5.01 eV, so neither is given as a value.", "The highest energy at which Cs 5p holds most of the states is −7.73 eV, and the next band begins 2.35 eV above that.", "The rest of the states lies in shells that aren't named, such as most elements' outer s, or in no orbital, as between the atoms. At the valence-band top it is so large that the named shells are a poor description. Most metals' empty p shells aren't projected on, so their neighbours' counts and shares take in part of that weight."]}, "run_times": {"this_property": ["Our DFT code, r²SCAN+rVV10 single point with density of states (9 atoms, 80 k-points, 640-point k-mesh for the density of states): 1.9 min on 16 vCPUs (Intel Xeon)."]}}